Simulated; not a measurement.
{"formula": "C15H16O3S", "space_group": "Pc", "property": "effective masses", "method": {"name": "r²SCAN+rVV10 without spin–orbit coupling or phonons, as the bare bands' conductivity masses, averaged over each edge's carriers at 300 K", "program": "The DFT code and BoltzTraP2 26.3.1"}, "notes": ["A carrier's mass is the harmonic mean over directions.", "The distance to the next band is the least at one k-point, among the states within 0.1 eV of the edge.", "A density-of-states mass gives the effective density of states at 300 K, and can lie under the conductivity mass where a band isn't parabolic.", "Values are capped at 50 mₑ. A heavier mass is only rough, and the interpolation's noise can make it far too light.", "Coordinates of k are in the reciprocal axes of the conventional cell.", "The remaining notes are on the crystal's structure and ground state.", "In a crystal of molecules, the gap in r²SCAN+rVV10 was typically 35 to 45% narrower than by G₀W₀ in our tests."], "structure": {"cell": {"a": 15.254, "b": 5.391, "c": 7.923, "beta": 106.04}, "sites": [["C", "2a", 0, 0.0138, 0], ["C", "2a", 0.0908, 0.4873, 0.729], ["C", "2a", 0.228, 0.2787, 0.301], ["C", "2a", 0.2698, 0.4471, 0.2144], ["C", "2a", 0.2758, 0.071, 0.3836], ["C", "2a", 0.3598, 0.4079, 0.2132], ["C", "2a", 0.3648, 0.0332, 0.3792], ["C", "2a", 0.4083, 0.2014, 0.2949], ["C", "2a", 0.5062, 0.1659, 0.3023], ["C", "2a", 0.6851, 0.2759, 0.4687], ["C", "2a", 0.7236, 0.4543, 0.3841], ["C", "2a", 0.7342, 0.0668, 0.5416], ["C", "2a", 0.8109, 0.4207, 0.3688], ["C", "2a", 0.8226, 0.0333, 0.5287], ["C", "2a", 0.8609, 0.2107, 0.4419], ["H", "2a", 0.0071, 0.0234, 0.1408], ["H", "2a", 0.0227, 0.4945, 0.2466], ["H", "2a", 0.0666, 0.0137, 0.478], ["H", "2a", 0.0863, 0.4834, 0.5889], ["H", "2a", 0.1225, 0.3146, 0.789], ["H", "2a", 0.2343, 0.39, 0.6505], ["H", "2a", 0.2433, 0.0577, 0.9527], ["H", "2a", 0.3924, 0.4586, 0.6474], ["H", "2a", 0.4015, 0.13, 0.941], ["H", "2a", 0.525, 0.2467, 0.1905], ["H", "2a", 0.5276, 0.0281, 0.8214], ["H", "2a", 0.6849, 0.3803, 0.8337], ["H", "2a", 0.704, 0.0714, 0.1083], ["H", "2a", 0.8412, 0.4442, 0.8002], ["H", "2a", 0.8602, 0.1302, 0.0858], ["H", "2a", 0.9694, 0.1865, 0.9381], ["O", "2a", 0.1407, 0.303, 0.3129], ["O", "2a", 0.5554, 0.3984, 0.9614], ["O", "2a", 0.9465, 0.1947, 0.4223], ["S", "2a", 0.5745, 0.3306, 0.4972]], "relaxed_in": "r²SCAN+rVV10", "starting_structure": "a measured one from the Crystallography Open Database"}, "values": {"electron_mass_mₑ": 3.5, "electron_masses_by_direction_mₑ": {"along b": 1.3, "along c": 9.1, "normal to the bc plane": "over 50"}, "electron_density_of_states_mass_mₑ": 3.9, "effective_density_of_conduction_states_at_300_K_per_cm3": 1.9e+20, "conduction_bottom_at": "zone-boundary point k = (0.5, 0, 0)", "distance_to_the_next_conduction_band_eV": 0.0, "hole_mass_mₑ": 11, "hole_masses_by_direction_mₑ": {"at 2° from the normal to the bc plane": 6.2, "at 2° from c": 11, "along b": 37}, "hole_density_of_states_mass_mₑ": 7.2, "effective_density_of_valence_states_at_300_K_per_cm3": 4.8e+20, "valence_top_at": "zone-boundary point k = (0.5, 0, 0)", "distance_to_the_next_valence_band_eV": 0.0}, "ground_state": {"method": "r²SCAN+rVV10", "program": "dft", "energy_above_hull_meV_per_atom": 208, "magnetic_order": "none"}, "notes_on_the_results": {"notes": ["Electrons, whose edge lies at the zone-boundary point k = (0.5, 0, 0): 1.34 mₑ along b, 9.07 along c and 120 normal to the bc plane, with a harmonic mean of 3.47. Their density-of-states mass, with all bands and valleys, is 3.86 mₑ. At the edge's own wavevector, the next band lies 0.08 eV higher. Among the states within 0.1 eV of the edge, that vertical distance falls to zero.", "The remaining notes are on the crystal's structure and ground state.", "Its volume ends 5% smaller than in the measured structure from which it began. The calculation leaves out thermal and zero-point expansion."], "on_the_method": {"known_error": "We have no test on crystals of molecules or on bands as narrow as its electrons' and holes', whose masses depend strongly on the functional, and whose real carriers often hop as small polarons."}}, "run_times": {"this_property": ["r²SCAN+rVV10 single point with band energies, 5 runs (70 atoms, 18 k-points): from 24 s (bands at 33 k-points) to 6.5 min (bands at 320 k-points) on 16 vCPUs (Intel Xeon), summing to 18 min.", "BoltzTraP2, band interpolation and Boltzmann transport (70 atoms, 7 bands, 463 irreducible k-points): 3 s on 4 vCPUs (AMD EPYC).", "Together these used 4.8 vCPU-hours."]}}